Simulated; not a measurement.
{"formula": "MgCrO3", "space_group": "P-1", "property": "Bader charges", "method": {"name": "r²SCAN+U (U = 1 eV on Cr), with Bader's analysis of the density", "program": "our DFT code", "known_error": "In our tests on over 100 crystals, our DFT code's and VASP's mean charges of an element differed by 0.01 e in the median, and by about 0.3 e at most, in perchlorates, where our DFT code's match a calculation with all the electrons."}, "notes": ["Sites are numbered by element in the order of the structure's list, and are given only where an element's atoms differ by 0.05 e or more.", "A Bader charge is not an oxidation state: in a salt it's usually smaller, and in an alloy it also counts how the atoms share the space.", "Our own script averages the atoms' charges, and gives any maximum of the density on a bond between two like atoms of a non-metal or metalloid to those atoms.", "The remaining notes are on the crystal's structure and ground state.", "r²SCAN+U can choose the wrong magnetic order, or give one to a crystal that really has none.", "With a U, an order of the d orbitals can distort a crystal far more than it really does."], "caution": "The crystal's structure or ground state is in some doubt; see the notes after the results.", "structure": {"cell": {"a": 4.911, "b": 4.977, "c": 5.337, "alpha": 92.37, "beta": 115.64, "gamma": 118.55}, "sites": [["Mg", "2i", 0.2089, 0.3492, 0.0739], ["Cr", "2i", 0.1962, 0.836, 0.5403], ["O", "2i", 0.0171, 0.9573, 0.7344], ["O", "2i", 0.2886, 0.5684, 0.7279], ["O", "2i", 0.3152, 0.7783, 0.2581]], "relaxed_in": "r²SCAN+U (U = 1 eV on Cr)", "starting_structure": "a calculated one from the Alexandria database"}, "values": {"mean_charges_e": {"Mg": 1.76, "Cr": 2.08, "O": -1.28}, "charges_of_unlike_sites_e": {"O1": -1.31, "O2": -1.24, "O3": -1.29}, "mean_basin_volumes_Å3": {"Mg": 4.7, "Cr": 6.8, "O": 12.5}}, "ground_state": {"method": "r²SCAN+U", "program": "our DFT code", "energy_above_hull_meV_per_atom": 68, "magnetic_order": "ferromagnetic", "kind_of_order_is_decided_in_this_method": false}, "notes_on_the_results": {"notes": ["The remaining notes are on the crystal's structure and ground state.", "The crystal's relaxation began in space group R-3 with 10 atoms in the primitive cell, and didn't keep that symmetry.", "Learned potentials relaxed some other structures of this formula and put them higher, and DFT didn't calculate them, so one may still be lower.", "The magnetic order is undecided, since the lowest states are too close to rank with confidence.", "In our tests on oxides of tetravalent or pentavalent Cr, so narrow a gap in r²SCAN with a U was typically a quarter of HSE06's. So it may be several times too narrow, though the only one that we could set against measurement was too wide."]}, "run_times": {"this_property": ["Our DFT code, r²SCAN+U single point with Bader charges (10 atoms, 448 k-points, spin-polarised): 29 s on 16 vCPUs (AMD EPYC)."]}}